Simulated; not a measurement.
{"formula": "Mn3Co", "space_group": "I4/mmm", "property": "surface energy and work function", "of": {"face": "(0 0 1)", "terminations": ["2 Mn, with Co at 1.57 Å beneath it as cut", "Co, with Mn at 0.09 Å beneath it as cut"]}, "method": {"name": "r²SCAN on a slab", "program": "dft", "known_error": "In our r²SCAN tests on four faces of Fe and Ni, work functions were 0.25 to 1.0 eV too low, and Fe's mean surface energy matched measurement; other magnets' are untested."}, "notes": ["The slab was started in the crystal's magnetic order, and no other was tried at the face.", "The surface stress is rough: in our test on one face of a metal, it went from 0.8 to 1.9 N/m with the mesh and the thickness.", "The moments are sizes, for each element's outermost atoms, however deep those lie. Each is within a sphere whose radius is about 0.4 of its atom's shortest bond, so a change in that bond at the face changes the value by that alone.", "The cut breaks 24.5 Mn–Co (2.56 Å) and 24.5 Mn–Mn (2.61 Å) bonds per nm², for the two new faces together.", "The slab's two sides differ, so its energy and stress are their means, and any pair of numbers is in the order of the terminations.", "The slab is bare and stoichiometric. A learned potential (PET-OMat) chose its cut and starting positions, from which r²SCAN relaxed it, with its middle held. A reconstruction may have been missed, and no other thickness was tried.", "The remaining notes are on the crystal's structure and ground state.", "r²SCAN puts the magnetic metals Cr, Fe and Co too low in energy beside many of their compounds, so one that has been made can seem unstable, most of all where that element is among its competing phases.", "r²SCAN can give a metal moments that are too large, or that the real one lacks, and can choose the wrong order.", "r²SCAN's large moments on Mn made several metals' volumes over 5% too large in our tests."], "caution": "The crystal's structure or ground state is in some doubt; see the notes after the results.", "values": {"mean_surface_energy_J_per_m2": 1.94, "work_function_eV": [3.6, 3.64], "mean_tensile_surface_stress_averaged_over_directions_N_per_m": 1.4, "outer_atoms_move_out_from_slab_middle_A": [{"Mn": -0.08}, {"Co": -0.23}], "moment_within_spheres_of_topmost_atoms_μB": [{"Mn": 3.99, "Co": 1.67}, {"Mn": 4.29, "Co": 1.72}], "their_moment_within_spheres_in_the_crystal_μB": [{"Mn": 3.49, "Co": 1.6}, {"Mn": 3.51, "Co": 1.6}]}, "structure": {"cell": {"a": 4.038, "c": 12.724}, "sites": [["Mn", "4c", 0, 0.5, 0], ["Mn", "4d", 0, 0.5, 0.25], ["Mn", "4e", 0, 0, 0.1302], ["Co", "4e", 0, 0, 0.3769]], "relaxed_in": "r²SCAN", "starting_structure": "a calculated one from the Alexandria database", "slab": {"atoms": 16, "thickness_A": 12.7, "surface_cell": {"a": 4.04, "b": 4.04, "gamma": 90.0}}}, "ground_state": {"method": "r²SCAN", "program": "dft", "energy_above_hull_meV_per_atom": 71, "magnetic_order": "ferrimagnetic"}, "notes_on_the_results": {"notes": ["Another cut of this face gives 1.92 J/m², as the mean of its two sides.", "The remaining notes are on the crystal's structure and ground state.", "The crystal's relaxation moved far from the starting structure.", "Another structure of this formula, one from the Materials Project in space group Cmcm, lies 7 meV per atom below the crystal."]}, "run_times": {"this_property": ["The learned potential PET-OMat, first guess at the structure, which DFT may not use (8 atoms): 9 s on 4 vCPUs (Intel Xeon).", "The learned potential PET-OMat, screening and relaxations of candidate slabs, 3 runs (at most 96 atoms): from 26 s (1 face) to 98 s (14 faces) on 16 vCPUs, summing to 2.8 min.", "r²SCAN relaxation in a fixed cell, 6 runs (spin-polarised, cell with vacuum): from 49 s (16 atoms, 81 k-points, 5 steps) to 8.1 min (64 atoms, 27 k-points, 10 steps) on 16 vCPUs (Intel Xeon), summing to 28 min.", "r²SCAN single point, 10 runs (spin-polarised): from 50 s (16 atoms, 196 k-points, cell with vacuum) to 6.6 min (64 atoms, 70 k-points, cell with vacuum) on 16 vCPUs (Intel Xeon), summing to 30 min.", "Together these used 16 vCPU-hours.", "These runs were for 6 cuts of its faces together."]}}